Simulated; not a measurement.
{"formula": "Bi2O2(TeO3)", "space_group": "Aem2", "property": "piezoelectric response", "method": {"name": "r²SCAN+rVV10, from the Berry phases and stresses of strained cells, the Born charges and the vibrations at Γ, at 0 K, with the response to a field in r²SCAN", "program": "dft", "known_error": "In our tests of r²SCAN on three crystals like wurtzite, d₃₃ was 2 to 20% from the measured one, and a soft crystal's coefficients, or those whose electrons' and atoms' parts largely cancel, can be much further off."}, "notes": ["The coefficients are the independent ones of one domain, in Voigt's notation, with x along a and y in the plane of a and b. e is for a held strain, and d for a free crystal.", "The values leave out spin–orbit coupling.", "The remaining notes are on the crystal's structure and ground state.", "Without spin–orbit coupling, a wide gap in r²SCAN+rVV10 of an oxide of Bi is typically within about 10% of the measured edge of absorption."], "structure": {"cell": {"a": 11.541, "b": 16.442, "c": 5.497}, "sites": [["Bi", "4c", 0.1208, 0.25, 0], ["Bi", "4c", 0.3763, 0.25, 0.4821], ["Bi", "8d", 0.1088, 0.085, 0.4682], ["Te", "8d", 0.3685, 0.0797, 0.9602], ["O", "4a", 0, 0, 0.2671], ["O", "4c", 0.2095, 0.25, 0.3492], ["O", "8d", 0.0186, 0.1606, 0.1884], ["O", "8d", 0.2349, 0.0454, 0.1214], ["O", "8d", 0.2965, 0.1593, 0.7682], ["O", "8d", 0.4336, 0.1449, 0.2061]], "relaxed_in": "r²SCAN+rVV10", "starting_structure": "a measured one from the Crystallography Open Database"}, "values": {"largest_longitudinal_e_C_per_m2": 0.6, "largest_longitudinal_d_pC_per_N": 10.7, "largest_shear_d_pC_per_N": 25.5, "size_of_hydrostatic_d_pC_per_N": 0.7, "largest_longitudinal_g_mV_m_per_N": 55.4, "largest_thickness_coupling_k2_percent": 2.3, "largest_shear_thickness_coupling_k2_percent": 10.1, "largest_clamped_film_e31f_C_per_m2": 0.66, "largest_harvesting_figure_GPa": 2.4, "e_C_per_m2": {"e15": 0.66, "e24": -0.03, "e31": -0.02, "e32": -0.19, "e33": 0.38}, "d_pC_per_N": {"d15": 25.5, "d24": -0.8, "d31": -0.7, "d32": -3.8, "d33": 5.2}, "elastic_constants_GPa": {"C11": 82.1, "C12": 35.2, "C13": 33.7, "C22": 93.5, "C23": 36.5, "C33": 106, "C44": 39.8, "C55": 26.0, "C66": 30.5}}, "ground_state": {"method": "r²SCAN+rVV10", "program": "dft", "energy_above_hull_meV_per_atom": 0, "magnetic_order": "none"}, "notes_on_the_results": {"notes": ["The longitudinal e is largest in size along (x, y, z) = (0.73, 0.00, 0.69), at +0.60 C/m². Of that, −0.05 comes from the electrons with the atoms held, and +0.65 from the atoms' shifts, to which the vibration at 101 cm⁻¹ (67% Bi, 17% Te and 16% O, by kinetic energy) gives +0.41.", "A plate's most nearly longitudinal thickness vibration has a coupling k² of up to 2.3%, with the plate's normal along (x, y, z) = (0.80, 0.00, 0.59). Along it, the static permittivity with the cell held is 20.3, and the stiffness against stretching is 87 GPa. A shear thickness vibration's k² is up to 10.1%, with the normal along a.", "In a film that its substrate holds in the plane, the transverse coefficient e₃₁,f, which is the charge on its faces for a stretch in the plane, is up to 0.66 C/m² in size, with the film's normal along (x, y, z) = (0.83, 0.00, 0.55). The harvesting figure e₃₁,f²/ε is up to 2.4 GPa, with the normal along (x, y, z) = (0.85, 0.00, 0.53), where the film's relative permittivity is 20.4.", "In size, the largest longitudinal d is 10.7 pC/N, along (x, y, z) = (0.76, 0.00, 0.65). The largest voltage coefficient g of a plate with electrodes on its faces, which is d over the free crystal's permittivity, both along its normal, is 55.4 mV m/N, along (x, y, z) = (0.81, 0.00, 0.59). The largest shear coefficient of any cut is 25.5 pC/N in size, with the field along a, and the shear in a plane that contains the field. The hydrostatic coefficient, which is the polarisation that an equal pressure on all sides gives, is 0.7 pC/N in size. For a field along the polar axis, in whichever sense gives the larger result, the least of the three principal strain coefficients is −3.8 pC/N."]}, "run_times": {"this_property": ["r²SCAN+rVV10 finite-difference Γ-point phonons with their ground state (32 atoms, 45 k-points): 28 min on 16 vCPUs (AMD EPYC).", "r²SCAN DFPT permittivity and Born charges with their ground state (32 atoms, 45 k-points, 96-point k-mesh for the field's response in a reduced basis): 6.2 min on 16 vCPUs (AMD EPYC).", "r²SCAN+rVV10 single point with Berry-phase polarisation, 7 runs (32 atoms, 75 k-points): 82 s to 3.0 min each on 16 vCPUs (AMD EPYC), summing to 14 min.", "Together these used 13 vCPU-hours."]}}